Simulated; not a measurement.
{"formula": "ScRhF6", "space_group": "R-3", "property": "doping limits", "method": {"name": "r²SCAN supercells of the charged native defects, at one k-point, corrected for their size, and set against HSE06's band edges", "program": "VASP 6.6.1, with our DFT code for the band edges and the permittivity, and pydefect 0.10.1 for the correction", "known_error": "Where two crystals' limits differed by 0.75 eV or more, the one with the lower value had reached the higher measured carrier density in 26 of 26 p-type pairs, mostly against three oxides, and 36 of 47 n-type ones, and in wide gaps the limits can be too hopeful by 0.7 eV or more."}, "notes": ["A limit is the Fermi level at which the first of these native defects costs nothing, and says nothing of whether a dopant dissolves or is shallow. The growth may be as rich in F as the element is at 0 K, and isn't limited by the hot gas.", "The remaining notes are on the crystal's structure and ground state.", "In our tests on compounds of Rh, Ir, Pd, Pt or Au with oxygen or a halogen, the gap in r²SCAN was typically 30 to 50% narrower than HSE06's, which may itself be too wide."], "caution": "Some of these results are doubtful; see the notes after them.", "structure": {"cell": {"a": 5.121, "c": 13.945}, "sites": [["Sc", "3a", 0, 0, 0], ["Rh", "3b", 0, 0, 0.5], ["F", "18f", 0.0053, 0.3712, 0.2494]], "relaxed_in": "r²SCAN", "starting_structure": "a calculated one, made by putting other elements into a structure from the Materials Project or the Crystallography Open Database and relaxing it with the learned potential PET-OMat"}, "values": {"host_band_gap_eV": 4.32, "p_type_limit_above_valence_band_eV": null, "n_type_limit_below_conduction_band_eV": 0.42, "growth_for_these_limits": "the best for each doping", "are_only_lower_bounds": true}, "ground_state": {"method": "r²SCAN", "program": "our DFT code", "energy_above_hull_meV_per_atom": 22, "magnetic_order": "none"}, "notes_on_the_results": {"notes": ["The limits are from vacancies of Sc, Rh and F; interstitial Sc, Rh and F; the antisites F on Sc, F on Rh, Sc on F and Rh on F. Net charges are in brackets, with any spin. With its electrons paired, each is taken at its usual charges, or, if it has none, at growing charges of both signs, up to one that is too great for it, and beyond 4 only as far as its ions' full charges lead. Unpaired electrons are tried where one of those states has a level for them. A listed state needn't be the defect's stable one anywhere in the gap, and at a high charge may include carriers that the host traps beside it. The supercell has 64 atoms, and its images lie 10.2 Å apart. There, at one k-point, VASP relaxed 76 defect structures with PBEsol, and then, with r²SCAN, each defect's best at each charge that it held. A relaxation stops, often at its first step in the second functional, once it is predicted to gain under 4 meV more in the first or 8 meV in the second, and that gain is counted. One that runs out of steps may have up to 50 meV left. The size correction (after Kumagai and Oba) uses a static permittivity of 6.0 to 6.7 by axis.", "Aligned by the mean electrostatic potential, HSE06's valence-band top lies 1.22 eV below r²SCAN's, and its conduction-band bottom 0.75 eV above r²SCAN's, whose gap is 2.35 eV with the supercell's settings. In compounds of Rh, HSE06's gap may err either way, and the limits with it, which we haven't checked. The chemical potentials are bounded by the crystal's competing phases, calculated in our DFT code with r²SCAN at 0 K. Any lower form of its own formula is ignored. These energies put the crystal 22 meV per atom above its competing phases, which is within the functional's error, so the chemical potentials are those at which those phases coexist.", "p-type limit: not settled, since a calculation gave no energy for interstitial F (+), which might pin first. The structures that did settle put it at −1.13 eV or more, counted from the valence-band top into the gap. Only with the Fermi level at that value would F on Sc (2+) and interstitial Rh (3+) cost nothing. This is with chemical potentials, counted from the elements at 0 K, of −13.75 eV for Sc, −3.97 eV for Rh and −1.09 eV for F, in equilibrium with solid RhF₃ from the Materials Project and solid ScF₃ from the Materials Project.", "In that growth, with the Fermi level at the valence-band top, the formation energies, in the order in which the donors would pin it, are 2.27 eV for F on Sc (2+), 3.40 eV for interstitial Rh (3+), 3.44 eV for interstitial Sc (3+), 6.50 eV for Rh on F (4+), 1.68 eV for the F vacancy (+), 7.34 eV for Sc on F (4+), 3.72 eV for interstitial Rh (2+, spin 1/2), 1.87 eV for F on Sc (+, spin 5/2), 6.99 eV for Sc on F (3+, spin 1/2), 5.23 eV for interstitial Sc (2+, spin 1/2), 6.02 eV for Rh on F (2+, spin 1), 8.16 eV for Sc on F (2+), 7.33 eV for Rh on F (+, spin 1/2) and 10.20 eV for Sc on F (+, spin 3/2). F on Sc (2+) has 6 F at 2.22 to 2.25 Å, where Sc had 6 F at 2.02 Å.", "n-type limit: 0.42 eV, counted from the conduction-band bottom into the gap. With the Fermi level there, the Rh vacancy (3−) costs nothing. This is with chemical potentials, counted from the elements at 0 K, of −9.78 eV for Sc, 0.00 eV for Rh and −2.41 eV for F, in equilibrium with elemental Rh, solid RhF₃ from the Materials Project and solid ScF₃ from the Materials Project.", "In that growth, with the Fermi level at the conduction-band bottom, the formation energies, in the order in which the acceptors would pin it, are −1.27 eV for the Rh vacancy (3−), −0.20 eV for interstitial F (−), −0.31 eV for the Sc vacancy (3−), 0.88 eV for the Sc vacancy (2−, spin 1/2), 3.30 eV for F on Sc (3−, spin 1/2), 1.34 eV for the F vacancy (−), 4.55 eV for Sc on F (3−, spin 5/2), 4.42 eV for F on Sc (2−, spin 1), 5.01 eV for Rh on F (2−), 5.13 eV for Sc on F (2−, spin 2), 3.41 eV for Rh on F (−, spin 3/2), 6.13 eV for Sc on F (−, spin 3/2) and 6.18 eV for F on Sc (−, spin 1/2). For F on Sc (4−) there is only a rough estimate from PBEsol, by which it would pin the Fermi level later. Around the Rh vacancy (3−), its 6 nearest F (at first 1.97 Å away) move about 0.3 Å outwards.", "F on Rh (2+), F on Rh (+), Rh on F (3+) and the Rh vacancy (2−) are left out, since each doesn't hold that charge here, and takes electrons from the valence band or from distant atoms. Sc on F (4−), Rh on F (4−) and Rh on F (3−) are left out, since each doesn't hold that charge here, and gives electrons to the conduction band or to distant atoms. F on Sc (4+), F on Rh (2−) and F on Rh (4−) are left out, since each gave no energy, so a limit may in truth lie deeper in the gap. One of the runs for each of F on Sc (2+), F on Sc (+, spin 5/2), F on Rh (2+), Rh on F (4+), F on Sc (4−), Sc on F (2−, spin 2) and Rh on F (2−) gave no usable energy, so a cheaper form may have been missed. A hole or an electron in a wide orbital that is made of a band's own states is taken to move with that band's edge from r²SCAN to HSE06. The formation energies above include that change, which is 1.50 eV for Rh on F (2−).", "A self-trapped electron in the perfect crystal, which isn't counted here, costs nothing with the Fermi level 1.33 eV below the conduction-band bottom, so by this method it pins the Fermi level there first."]}, "run_times": {"this_property": ["Our DFT code, r²SCAN single point (8 atoms, 98 k-points): 6 s on 4 vCPUs (Intel Xeon).", "Our DFT code, HSE06 single point with band energies (8 atoms, 98 k-points, bands at 3 k-points): 28 s on 16 vCPUs (Intel Xeon).", "Our DFT code, r²SCAN single point with band energies (8 atoms, 6×6×6 k-mesh, bands at 4 k-points): 6 s on 4 vCPUs (Intel Xeon).", "Our DFT code, r²SCAN DFPT Γ-point phonons, permittivity and Born charges with their ground state (8 atoms, 162 k-points, 648-point k-mesh for the field's response in a reduced basis): 2.9 min on 16 vCPUs (Intel Xeon).", "pydefect, finite-size charge corrections, 99 runs: 2 to 4 s each on 4 vCPUs (AMD EPYC), summing to 3.7 min.", "Its runs, timed or not, include those on the perfect crystal, and any on an element, but not those behind its hull of competing phases."]}}